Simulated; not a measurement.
{"formula": "HfNi3P2", "space_group": "C2/m", "property": "Bader charges", "method": {"name": "r²SCAN, with Bader's analysis of the density", "program": "our DFT code", "known_error": "In our tests on over 100 crystals, our DFT code's and VASP's mean charges of an element differed by 0.01 e in the median, and by about 0.3 e at most, in perchlorates, where our DFT code's match a calculation with all the electrons."}, "notes": ["Sites are numbered by element in the order of the structure's list, and are given only where an element's atoms differ by 0.05 e or more.", "A Bader charge is not an oxidation state: in a salt it's usually smaller, and in an alloy it also counts how the atoms share the space.", "Our own script averages the atoms' charges, and gives any maximum of the density on a bond between two like atoms of a non-metal or metalloid to those atoms.", "Electrons between the atoms, as in an electride, count as an atom's unless the density has a maximum there.", "The values leave out spin–orbit coupling."], "structure": {"cell": {"a": 14.555, "b": 3.579, "c": 8.899, "beta": 105.97}, "sites": [["Hf", "2a", 0, 0, 0], ["Hf", "4i", 0.1527, 0, 0.6985], ["Ni", "2d", 0, 0.5, 0.5], ["Ni", "4i", 0.0399, 0, 0.3342], ["Ni", "4i", 0.2178, 0, 0.3922], ["Ni", "4i", 0.3218, 0, 0.0333], ["Ni", "4i", 0.3736, 0, 0.7922], ["P", "4i", 0.1978, 0, 0.1343], ["P", "4i", 0.3605, 0, 0.5402], ["P", "4i", 0.4633, 0, 0.2079]], "relaxed_in": "r²SCAN", "starting_structure": "a calculated one from the Alexandria database"}, "values": {"mean_charges_e": {"Hf": 1.81, "Ni": -0.04, "P": -0.85}, "charges_of_unlike_sites_e": {"P1": -0.8, "P2": -0.72, "P3": -1.02}, "mean_basin_volumes_Å3": {"Hf": 12.9, "Ni": 10.6, "P": 14.8}}, "ground_state": {"method": "r²SCAN", "program": "our DFT code", "energy_above_hull_meV_per_atom": 27, "magnetic_order": "none"}, "run_times": {"this_property": ["Our DFT code, r²SCAN single point with Bader charges (18 atoms, 432 k-points): 45 s on 16 vCPUs (AMD EPYC)."]}}